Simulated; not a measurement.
{"formula": "Ba9Sn3N2", "space_group": "P-3m1", "property": "surface energy and work function", "of": {"face": "(1 0 -1 0)", "termination": "half a plane of BaSn, with 2 Ba at 1.18 Å beneath it as cut"}, "method": {"name": "r²SCAN on a slab", "program": "dft", "known_error": "In our r²SCAN tests, work functions were 0.2 eV too low on average and up to 0.7 (37 faces of 16 crystals), and five elements' mean surface energies within 21% of measurement; compounds' are untested."}, "notes": ["The surface stress is rough: in our test on one face of a metal, it went from 0.8 to 1.9 N/m with the mesh and the thickness.", "The cut leaves half of one plane on each side, and a face that ends in a whole plane can have very different values.", "The cut breaks 13.2 Ba–Sn (3.91 to 3.94 Å) and 1.3 Ba–N (2.87 Å) bonds per nm², for the two new faces together.", "The slab is bare and stoichiometric. A learned potential (PET-OMat) chose its cut and starting positions, from which r²SCAN relaxed it, with its middle held. A reconstruction may have been missed, and no other thickness was tried.", "The values leave out spin–orbit coupling."], "caution": "Some of these results are doubtful; see the notes after them.", "values": {"surface_energy_J_per_m2": 0.48, "work_function_eV": 2.48, "tensile_surface_stress_averaged_over_directions_N_per_m": 0.3, "outer_atoms_move_out_from_slab_middle_A": {"Ba": -0.26, "Sn": -0.5}}, "structure": {"cell": {"a": 7.828, "c": 9.646}, "sites": [["Ba", "3e", 0.5, 0, 0], ["Ba", "6i", 0.1748, 0.8252, 0.3229], ["Sn", "1a", 0, 0, 0], ["Sn", "2d", "1/3", "2/3", 0.665], ["N", "2d", "1/3", "2/3", 0.1831]], "relaxed_in": "r²SCAN", "starting_structure": "a calculated one from the Alexandria database", "slab": {"atoms": 56, "thickness_A": 13.6, "surface_cell": {"a": 7.83, "b": 19.29, "gamma": 90.0}}}, "ground_state": {"method": "r²SCAN", "program": "dft", "energy_above_hull_meV_per_atom": 0, "magnetic_order": "none"}, "notes_on_the_results": {"notes": ["Those differ slightly, which adds to the error of any difference between the runs, and can by itself fail a check.", "Another cut of this face gives 0.47 J/m², as the mean of its two sides.", "The remaining notes are on the crystal's structure and ground state.", "The ground state's bands, in r²SCAN, touch or overlap only slightly, and that functional can close a real gap."]}, "run_times": {"this_property": ["The learned potential PET-OMat, first guess at the structure, which DFT may not use (14 atoms): 11 s on 4 vCPUs (AMD EPYC).", "The learned potential PET-OMat, screening and relaxations of candidate slabs, 3 runs (at most 112 atoms): from 91 s (1 face) to 6.5 min (12 faces) on 16 vCPUs (Intel Xeon), summing to 10 min.", "r²SCAN relaxation in a fixed cell, 4 runs (cell with vacuum): from 11 s (28 atoms, 25 k-points, 5 steps) to 2.7 min (56 atoms, 10 k-points, 5 steps) on 16 vCPUs, summing to 5.8 min.", "r²SCAN single point, 7 runs: from 12 s (28 atoms, 49 k-points, cell with vacuum) to 2.1 min (56 atoms, 21 k-points, cell with vacuum) on 16 vCPUs, summing to 7.2 min.", "r²SCAN single point (28 atoms, 49 k-points, cell with vacuum): 1.9 min on 16 vCPUs (Intel Xeon).", "Together these used 6.7 vCPU-hours.", "These runs were for 4 cuts of its faces together."]}}